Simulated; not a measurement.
{"formula": "ZnInGaO4", "space_group": "R3m", "property": "point defect", "of": {"defect": "Sb on In's site"}, "method": {"name": "DD-RSH-CAM supercell at one k-point, with the atoms relaxed from where r²SCAN left them after a search in PBEsol, and corrected for its size, with r²SCAN's changes of energy in a larger supercell of 175 atoms", "program": "VASP 6.6.1, with our DFT code for the band gap and the permittivities, and pydefect 0.10.1 for the correction", "known_error": "This sort of defect wasn't checked systematically, but donors' levels deeper than 0.1 eV were 0.4 eV from measured ones on average, and anion vacancies' 0.2 eV; those tests had no larger supercell and no relaxation in the hybrid. This method failed a later check on impurities of many sorts, though it would have passed without the cases in Ge. It missed 6 of 24 measured levels, and we allowed at most a fifth. With each missed one put at a band edge, it was off by 19% of the gap on average, and a guess of mid-gap by 28%. That leaves out 82 more, which it hadn't settled or hadn't been run for. Of the 17 in hosts other than Ge it missed 3, and was off by 14%, against that guess's 25%."}, "notes": ["Charges from +2 to 0 were calculated, in a supercell of 63 atoms whose images lie 9.9 Å apart. There, at one mean-value k-point, away from Γ, VASP relaxed 13 defect structures with PBEsol, and then, with r²SCAN, the best at each charge that the defect held. A relaxation stops, often at its first step in the second functional, once it is predicted to gain under 4 meV more in the first or 8 meV in the second, and that gain is counted. One that runs out of steps may have up to 50 meV left. The size correction (after Kumagai and Oba) uses a static permittivity of 9.4 to 13.0 by axis.", "Only the nearest neighbours are listed, so longer bonds may be left out.", "In our tests on nine oxides of Zn, Cd or main-group metals, DD-RSH-CAM's gap was always wider than the measured one, by 0.7 eV on average. So this gap may be too wide, and levels may lie nearer one edge or both than is given.", "The remaining notes are on the crystal's structure and ground state.", "The gap of an oxide of Zn, Cd, In or tetravalent Sn in r²SCAN is often half the real one."], "caution": "Some of these results are doubtful; see the notes after them.", "values": {"host_band_gap_eV": 4.47, "stable_charges": null, "transition_levels": [{"charges": "+2/0", "above_valence_band_eV": null, "below_conduction_band_eV": null}]}, "structure": {"cell": {"a": 3.311, "c": 25.764}, "sites": [["Zn", "3a", 0, 0, 0], ["In", "3a", 0, 0, 0.2157], ["Ga", "3a", 0, 0, 0.4316], ["O", "3a", 0, 0, 0.0977], ["O", "3a", 0, 0, 0.3553], ["O", "3a", 0, 0, 0.5074], ["O", "3a", 0, 0, 0.9235]], "relaxed_in": "r²SCAN", "starting_structure": "a calculated one from the Materials Project"}, "ground_state": {"method": "r²SCAN", "program": "our DFT code", "energy_above_hull_meV_per_atom": 22, "magnetic_order": "none"}, "notes_on_the_results": {"notes": ["VASP then relaxed the perfect cell and three of the defect's structures in DD-RSH-CAM, on the same lattice. The perfect cell's atoms moved by up to 0.02 Å, which gained 0.05 eV, and the defect's structures were given the same moves beforehand. The valence-band top is the perfect cell's highest level, moved by r²SCAN's step from its k-point to the true top. The gap of 4.47 eV is DD-RSH-CAM's by our DFT code on r²SCAN's structure, plus the 0.05 eV by which relaxing widened it at the cell's k-point. DD-RSH-CAM's share of exact exchange falls from 100% at short range to 24% at long range, which is the inverse of the crystal's electronic permittivity, and is half way between at 0.3 Å.", "With r²SCAN, VASP also relaxed the states that are stable or nearly so in a larger supercell, of 175 atoms whose images lie 12.8 Å apart, and corrected them likewise. That changed their energies by −0.03 eV at +2 and −0.03 eV at 0. DD-RSH-CAM wasn't run in that cell, and its energies at those charges are given the same changes.", "As the Fermi level rises through the gap, the defect's charge seems to go from +2 to 0. (+2/0) isn't settled: at a charge of +1, the search for a trapped electron found only one that has at most a quarter of its orbital on any one atom, and whose depth this method can't give. Such a carrier can still be a small polaron that one atom shares with its neighbours. By r²SCAN or r²SCAN+rVV10, with the self-interaction taken out, most that we examined had over two thirds of their orbital on seven atoms. Whatever that state's energy, the charges +2 and 0 cross 4.31 eV above the valence-band top and 0.16 eV below the conduction-band bottom. The charge of 0 may not be stable at all, since the state at a charge of +1 may lie lower. No negative state was found to be stable in the gap.", "Counting from the valence-band top, the study from r²SCAN's energies, in HSE06's gap of 3.0 eV, has (+2/+1) not settled; (+1/0) not settled. Not all of that study's levels are settled.", "At a charge of +2, it has 6 O at 1.99 Å, where In had 6 O at 2.18 Å. At a charge of 0, it has 6 O at 2.12 to 2.37 Å, where In had 6 O at 2.18 Å.", "In DD-RSH-CAM some of the charge is in a band at a charge of +1, so that state is left out.", "The defect's own relaxation in DD-RSH-CAM gained 0.05 eV at +2 and 0.04 eV at 0.", "No run was made at a negative charge, since the search stops where PBEsol shows no level of the defect's own for more electrons, so such a state isn't ruled out.", "These further numbers aren't settled. A state at a charge of +1 isn't counted, since some of the charge is in a band. If it is counted, then by DD-RSH-CAM's own states, at +2, +1 and 0, (+2/+1) lies 0.17 eV below the conduction-band bottom, and (+1/0) lies 0.16 eV below the conduction-band bottom. The energy of an electron in a wide orbital depends on the cell. At its one k-point, the perfect crystal's lowest empty level lies 0.99 eV above the conduction-band bottom, and the electron gains up to 0.48 eV by exchange with itself.", "This defect has settled charges or levels only in r²SCAN, so no other functional confirms them.", "Across a series of dopants on In's site in this crystal, r²SCAN, HSE06 and DD-RSH-CAM only partly agree on the trend of the levels that all three give as values. Among 10 dopants, 23 pairs of those levels have the same charges and lie at least 5% of the gap apart in some functional, and all three put 18 of these pairs in the same order. That leaves out any level that one of them doesn't settle, on which they may agree less. On whether a dopant can turn positive, negative, both or neither anywhere in the gap, they agree for 10 of the 11 whose stable charges all three give."]}, "run_times": {"this_property": ["Our DFT code, r²SCAN DFPT permittivity and Born charges with their ground state (7 atoms, 256 k-points, further k-points of its own for the field's response): 12 s on 16 vCPUs (AMD EPYC).", "Our DFT code, RPA@r²SCAN dielectric matrix at one q-point with its ground state (7 atoms, 16 k-points, 732 empty bands, 150 eV screening cutoff): 9 s on 4 vCPUs (AMD EPYC).", "Our DFT code, DD-RSH-CAM single point (7 atoms, 121 k-points): 15 s on 16 vCPUs (AMD EPYC).", "Our DFT code, DD-RSH-CAM's screened stand-in single point with band energies (7 atoms, 121 k-points, bands at 3 k-points): 36 s on 16 vCPUs (AMD EPYC).", "Our DFT code, r²SCAN single point (7 atoms, 121 k-points): 4 s on 4 vCPUs (AMD EPYC).", "Our DFT code, HSE06 single point with band energies (7 atoms, 121 k-points, bands at 3 k-points): 31 s on 16 vCPUs (AMD EPYC).", "Our DFT code, r²SCAN single point with band energies (7 atoms, 432 k-points, bands at 4 k-points): 5 s on 4 vCPUs (AMD EPYC).", "Our DFT code, r²SCAN DFPT Γ-point phonons, permittivity and Born charges with their ground state (7 atoms, 256 k-points, further k-points of its own for the field's response): 15 s on 16 vCPUs (AMD EPYC).", "pydefect, finite-size charge corrections, 14 runs: 2 to 3 s each on 4 vCPUs (Intel Xeon), summing to 29 s.", "Its runs, timed or not, include those on the perfect crystal, and the semilocal search for the defect's structures."]}}